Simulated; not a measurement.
{"material": "amorphous SiO₂/largely crystalline HfO₂ with an oxide layer of 50% Li and 50% U", "family": "dipole layers between amorphous silica and largely crystalline hafnia", "design": {"dopant": "Li", "codopant": "U", "share": 50}, "added_cations_1e14_per_cm2": {"Li": 3.63, "U": 3.63}, "method": "Learned potentials made this structure. NEP89 quenched the two films, and PET-MAD relaxed them, and then, with every mass set to 25 u, melted the middle of the stack at 5000 K, held it at 3200 K for 4.5 ps, cooled it to 1400 K in 9 ps and then to 100 K, and relaxed it. r²SCAN at 500 eV (PAW, Γ point, dipole correction) then relaxed it for up to 12 steps, towards 0.12 eV/Å. Atoms tagged 0 stayed where the potentials put them, and those tagged 2 moved as one body. The undoped stacks' and crystalline oxides' values were calculated beforehand in the DFT code, with the same PAW files. A threshold shift is the vacuum step of a blank, which is the same stack with a layer of HfO₂, less this stack's.", "check_against_measurements": "This method missed its check: for six elements, differences between mean shifts were 0.32 V off, where 0.25 was allowed and predicting no change gives 0.44. That supports a large change's direction, and not its size. The other quantities are unchecked. No measured shift was compared for Li. No measured shift was compared for U.", "limits": "There is no silicon channel, gate metal or fixed charge, and the layer was put at the interface by hand. The potentials have no explicit long-range electrostatics. PET-MAD's energies favour large dipoles more than r²SCAN's do, so it probably exaggerates differences between layers. The slab's free faces can set its gap. The melt's height is fixed by an assumed volume for each oxide, which the added thickness mostly repeats.", "note": "This is one small glass. Its step scatters from glass to glass by 0.6 to 1.2 V, depending on the layer, so only the mean of many is a prediction. A state's shares are as the DFT code divides it among the atoms, and another division would give other shares.", "zero_of_the_shifts": "The blank only adds HfO₂ to HfO₂, which should shift nothing, yet its vacuum step lies 0.26 ± 0.05 V from that of the stack with no layer, for an unknown cause. So the zero of these shifts is unsure by about that much, and those from the blank were mostly more negative than the measured ones.", "threshold_shift_of_all_cells_V": {"mean": -0.603, "standard_error": 0.077, "cells": 122, "mean_from_the_stack_with_no_layer": -0.338}, "r2SCAN": {"vacuum_step_hafnia_less_silica_eV": 0.027, "slab_gap_eV": 0.343, "highest_filled_state_shares": {"Si": 0.0, "O": 0.96, "Hf": 0.04, "U": 0.0, "Li": 0.0}, "lowest_empty_state_shares": {"Si": 0.0, "O": 0.08, "Hf": 0.0, "U": 0.92, "Li": 0.0}, "threshold_shift_V": -1.431, "largest_force_left_eV_per_angstrom": 0.091, "dopants": {"Li": {"effective_coordination_number": 3.66, "oxygen_bond_angstrom": 2.049, "share_of_its_oxygens_on_Si": 0.67, "share_of_its_oxygens_on_Hf": 0.44}, "U": {"effective_coordination_number": 4.37, "oxygen_bond_angstrom": 2.009, "share_of_its_oxygens_on_Si": 0.32, "share_of_its_oxygens_on_Hf": 0.58}}, "Si_O_Si_bridges": 39, "oxygens_on_one_Si": 18, "O_O_bonds": 0}, "structure_from_the_learned_potentials": {"cell_angstrom": [10.5, 10.5, 29.0], "elements": "Si O Si O O Si Si O Si O O O O Si O Si O O O O Si O Si O O Si Si Si O O O O Si O O Si O O O Si O O O Si O Si O O O O O O O Si Si O O O O O O O Si Si Si O Si O O Si O O O Hf O O O Hf Hf O Hf O O O O O O O O O O Hf O O O Hf O O O Hf O O O O O Hf O O O Hf O Hf O Hf Hf O Hf O O O O O Hf Hf O Hf Hf O O O Hf O Hf Hf O O Hf O O O Hf O Hf Hf U Li O O O O O Li O O Li O O O O O U Li U O U O", "tags": "0000110001101111111110100001111010101101010011010100110011100000000011001221112122121221222111111121221122212212212212111222111122122112212221111111111111111111111111", "positions_angstrom": [[4.75, 7.036, 8.662], [2.42, 5.132, 5.916], [0.911, 1.338, 6.181], [9.968, 1.146, 5.412], [8.56, 8.605, 11.561], [7.207, 5.542, 9.344], [4.015, 5.354, 6.293], [6.361, 6.863, 8.872], [9.177, 10.267, 5.845], [1.546, 6.288, 9.014], [1.201, 1.556, 13.659], [8.077, 5.046, 8.014], [2.776, 7.719, 12.133], [0.916, 0.989, 15.168], [7.283, 7.854, 13.819], [0.161, 4.996, 11.895], [4.771, 2.276, 11.326], [7.281, 5.267, 14.368], [2.314, 1.528, 10.995], [9.976, 7.853, 9.504], [1.712, 4.715, 9.438], [4.184, 5.686, 7.902], [9.231, 7.327, 10.834], [8.884, 2.545, 8.126], [4.571, 6.675, 5.505], [6.017, 2.934, 6.268], [1.333, 4.062, 6.509], [5.604, 3.714, 11.515], [1.943, 8.794, 9.741], [6.95, 3.518, 12.372], [7.667, 10.437, 14.587], [9.097, 10.41, 7.485], [3.864, 1.048, 10.663], [2.568, 8.235, 5.524], [3.467, 8.396, 16.181], [8.727, 3.839, 7.153], [8.303, 2.966, 14.62], [6.882, 1.068, 9.823], [7.56, 3.459, 6.064], [3.213, 9.906, 16.742], [10.188, 4.301, 6.516], [9.409, 4.313, 12.678], [1.618, 2.688, 5.675], [0.97, 7.788, 8.877], [0.375, 4.337, 10.373], [8.007, 4.036, 13.483], [4.386, 8.223, 7.601], [0.416, 9.655, 12.571], [6.209, 0.022, 7.52], [9.861, 0.75, 9.921], [0.701, 8.116, 7.343], [10.209, 9.089, 5.324], [4.287, 1.023, 9.11], [6.442, 6.701, 14.514], [6.171, 10.5, 5.89], [0.667, 1.459, 7.78], [8.199, 6.107, 10.479], [8.022, 0.548, 17.579], [4.188, 7.484, 10.079], [5.818, 1.536, 5.429], [7.659, 10.104, 5.315], [1.819, 3.884, 8.031], [4.148, 8.184, 5.979], [5.887, 1.155, 8.63], [1.2, 8.951, 6.038], [4.926, 4.071, 5.876], [9.696, 1.158, 8.371], [5.078, 9.391, 5.389], [3.067, 4.38, 10.156], [3.175, 8.537, 10.815], [1.77, 10.483, 6.05], [5.759, 2.565, 7.839], [2.589, 9.803, 18.228], [4.49, 2.476, 23.261], [0.49, 9.479, 21.673], [9.793, 8.091, 19.747], [2.291, 3.028, 17.503], [0.933, 9.461, 19.437], [7.156, 7.725, 22.158], [7.42, 5.624, 18.181], [4.493, 5.974, 23.26], [3.347, 0.726, 23.683], [4.873, 6.557, 14.12], [5.789, 7.724, 23.631], [7.316, 7.57, 19.984], [0.492, 5.978, 21.672], [5.741, 9.478, 21.674], [4.585, 0.234, 16.713], [0.538, 4.225, 23.628], [8.266, 2.475, 21.869], [8.269, 5.976, 21.868], [5.897, 0.926, 18.019], [2.037, 7.721, 20.03], [0.52, 8.571, 17.395], [2.153, 6.01, 17.432], [6.424, 7.497, 18.05], [1.603, 4.754, 12.57], [8.75, 3.197, 17.336], [8.597, 4.226, 23.68], [3.843, 6.489, 16.16], [5.738, 2.477, 21.674], [3.349, 7.726, 23.682], [6.469, 2.117, 16.254], [10.294, 5.616, 18.393], [0.487, 2.474, 21.67], [9.742, 2.474, 23.257], [3.346, 4.226, 23.685], [0.163, 2.16, 16.03], [5.788, 4.225, 23.63], [9.745, 9.475, 23.261], [1.839, 0.688, 20.132], [9.742, 5.974, 23.258], [0.54, 0.727, 23.63], [3.192, 5.995, 13.007], [1.905, 4.226, 22.157], [3.019, 9.477, 21.87], [8.538, 1.361, 15.818], [5.741, 5.975, 21.673], [10.069, 0.04, 15.11], [2.156, 0.208, 15.76], [7.405, 0.742, 20.037], [8.599, 0.728, 23.685], [4.492, 9.476, 23.259], [7.155, 0.726, 22.159], [2.491, 4.274, 20.002], [8.304, 9.492, 19.184], [2.867, 6.11, 19.271], [9.077, 0.797, 12.447], [3.016, 2.477, 21.872], [3.02, 5.975, 21.871], [2.613, 2.34, 19.31], [5.789, 0.727, 23.632], [1.905, 0.725, 22.156], [8.668, 2.328, 19.385], [8.417, 4.2, 20.155], [8.267, 9.476, 21.877], [1.907, 7.726, 22.156], [6.126, 6.971, 16.107], [8.598, 7.723, 23.684], [0.54, 7.727, 23.629], [7.155, 4.226, 22.156], [10.141, 5.317, 15.9], [8.862, 6.134, 19.718], [0.464, 3.746, 17.361], [8.934, 9.238, 13.648], [4.407, 3.905, 8.938], [8.357, 8.055, 17.534], [6.647, 2.862, 18.658], [4.527, 4.603, 12.315], [9.873, 0.227, 19.281], [6.135, 4.44, 10.052], [2.892, 3.438, 11.711], [4.547, 6.663, 18.377], [0.158, 2.785, 19.012], [8.08, 0.118, 10.705], [10.33, 6.59, 11.791], [2.472, 6.025, 14.822], [4.361, 1.422, 19.228], [3.869, 9.983, 11.178], [5.026, 4.597, 16.547], [6.824, 3.997, 16.939], [4.246, 10.024, 20.075], [0.406, 0.969, 11.804], [9.898, 7.838, 14.721], [10.438, 6.997, 16.65], [6.144, 9.421, 18.548]]}, "structure_after_r2SCAN": {"cell_angstrom": [10.5, 10.5, 29.0], "elements": "Si O Si O O Si Si O Si O O O O Si O Si O O O O Si O Si O O Si Si Si O O O O Si O O Si O O O Si O O O Si O Si O O O O O O O Si Si O O O O O O O Si Si Si O Si O O Si O O O Hf O O O Hf Hf O Hf O O O O O O O O O O Hf O O O Hf O O O Hf O O O O O Hf O O O Hf O Hf O Hf Hf O Hf O O O O O Hf Hf O Hf Hf O O O Hf O Hf Hf O O Hf O O O Hf O Hf Hf U Li O O O O O Li O O Li O O O O O U Li U O U O", "tags": "0000110001101111111110100001111010101101010011010100110011100000000011001221112122121221222111111121221122212212212212111222111122122112212221111111111111111111111111", "positions_angstrom": [[4.75, 7.036, 8.662], [2.42, 5.132, 5.916], [0.911, 1.338, 6.181], [9.968, 1.146, 5.412], [8.669, 8.659, 11.564], [7.229, 5.555, 9.348], [4.015, 5.354, 6.293], [6.361, 6.863, 8.872], [9.177, 10.267, 5.845], [1.589, 6.302, 9.0], [1.479, 1.61, 13.54], [8.077, 5.046, 8.014], [2.851, 7.743, 12.176], [1.314, 0.991, 15.058], [7.607, 7.855, 13.865], [0.296, 5.041, 11.88], [4.817, 2.265, 11.333], [7.539, 5.257, 14.252], [2.343, 1.57, 10.904], [9.973, 7.824, 9.48], [1.801, 4.736, 9.418], [4.184, 5.686, 7.902], [9.255, 7.341, 10.835], [8.884, 2.545, 8.126], [4.571, 6.675, 5.505], [6.017, 2.934, 6.268], [1.333, 4.062, 6.509], [5.704, 3.681, 11.526], [1.944, 8.781, 9.753], [7.062, 3.446, 12.371], [8.022, 10.452, 14.587], [9.097, 10.41, 7.485], [3.904, 1.052, 10.653], [2.568, 8.235, 5.524], [3.874, 8.401, 16.091], [8.727, 3.839, 7.153], [8.583, 2.956, 14.568], [6.889, 1.074, 9.821], [7.56, 3.459, 6.064], [3.636, 9.931, 16.609], [10.188, 4.301, 6.516], [9.568, 4.234, 12.573], [1.618, 2.688, 5.675], [0.97, 7.788, 8.877], [0.493, 4.353, 10.382], [8.189, 3.977, 13.417], [4.386, 8.223, 7.601], [0.625, 9.821, 12.352], [6.209, 0.022, 7.52], [9.858, 0.774, 9.927], [0.701, 8.116, 7.343], [10.209, 9.089, 5.324], [4.298, 1.021, 9.099], [6.723, 6.679, 14.474], [6.171, 10.5, 5.89], [0.667, 1.459, 7.78], [8.194, 6.144, 10.499], [8.459, 0.472, 17.474], [4.194, 7.493, 10.081], [5.818, 1.536, 5.429], [7.659, 10.104, 5.315], [1.819, 3.884, 8.031], [4.148, 8.184, 5.979], [5.887, 1.155, 8.63], [1.2, 8.951, 6.038], [4.926, 4.071, 5.876], [9.696, 1.158, 8.371], [5.078, 9.391, 5.389], [3.159, 4.395, 10.128], [3.18, 8.546, 10.827], [1.77, 10.483, 6.05], [5.759, 2.565, 7.839], [2.983, 9.877, 18.076], [5.004, 2.498, 23.199], [1.004, 9.502, 21.61], [10.291, 8.098, 19.639], [2.739, 3.071, 17.422], [1.411, 9.493, 19.366], [7.67, 7.748, 22.096], [7.807, 5.578, 18.16], [5.007, 5.997, 23.198], [3.861, 0.749, 23.62], [5.164, 6.582, 14.054], [6.303, 7.747, 23.568], [7.809, 7.584, 19.898], [1.006, 6.0, 21.61], [6.255, 9.501, 21.612], [5.029, 0.224, 16.606], [1.051, 4.248, 23.565], [8.78, 2.498, 21.807], [8.783, 5.999, 21.805], [6.325, 0.902, 17.946], [2.544, 7.783, 19.967], [0.952, 8.624, 17.265], [2.575, 6.075, 17.464], [6.86, 7.465, 18.014], [1.735, 4.872, 12.577], [9.201, 3.154, 17.265], [9.111, 4.249, 23.618], [4.216, 6.491, 16.178], [6.252, 2.5, 21.612], [3.862, 7.75, 23.62], [6.867, 2.141, 16.241], [10.723, 5.588, 18.323], [1.001, 2.498, 21.607], [10.256, 2.498, 23.195], [3.86, 4.249, 23.623], [0.597, 2.16, 15.952], [6.302, 4.248, 23.568], [10.259, 9.498, 23.198], [2.342, 0.687, 20.064], [10.255, 5.998, 23.195], [1.054, 0.75, 23.567], [3.385, 6.042, 13.044], [2.419, 4.249, 22.094], [3.532, 9.5, 21.808], [8.996, 1.413, 15.826], [6.255, 5.998, 21.611], [10.453, 0.055, 15.031], [2.598, 0.22, 15.571], [7.894, 0.748, 19.963], [9.113, 0.751, 23.622], [5.006, 9.499, 23.197], [7.669, 0.749, 22.097], [2.956, 4.283, 19.937], [8.767, 9.512, 19.136], [3.344, 6.138, 19.297], [9.223, 0.898, 12.473], [3.53, 2.5, 21.809], [3.533, 5.998, 21.808], [3.052, 2.356, 19.234], [6.302, 0.75, 23.569], [2.419, 0.748, 22.093], [9.154, 2.356, 19.388], [8.924, 4.22, 20.09], [8.781, 9.499, 21.814], [2.421, 7.749, 22.094], [6.484, 6.919, 16.074], [9.112, 7.746, 23.622], [1.053, 7.75, 23.566], [7.668, 4.249, 22.094], [10.514, 5.375, 15.848], [9.356, 6.158, 19.683], [0.912, 3.754, 17.305], [9.204, 9.232, 13.656], [4.493, 3.904, 8.941], [8.88, 7.902, 17.442], [7.117, 2.856, 18.62], [4.643, 4.587, 12.326], [10.338, 0.237, 19.19], [6.204, 4.424, 10.068], [3.017, 3.507, 11.732], [4.989, 6.714, 18.353], [0.636, 2.779, 18.937], [8.1, 0.096, 10.712], [10.361, 6.608, 11.787], [2.78, 6.021, 14.879], [4.81, 1.44, 19.126], [3.876, 9.998, 11.171], [5.42, 4.578, 16.609], [7.24, 3.998, 16.923], [4.683, 10.054, 20.081], [0.47, 1.159, 11.749], [10.272, 7.903, 14.601], [10.841, 7.026, 16.629], [6.634, 9.398, 18.453]]}, "run_times": ["melt and quench of 2 cells with the learned potential PET-MAD, 64 runs (166 atoms): 2,204 to 5,526 s each on 4 vCPUs (AMD EPYC, Intel Xeon).", "r²SCAN relaxation, 127 runs (166 atoms): 460 to 5,782 s each on 16 vCPUs (AMD EPYC, Intel Xeon).", "HSE06 single point, 4 runs (166 atoms): 668 to 1,312 s each on 16 vCPUs (AMD EPYC, Intel Xeon)."]}